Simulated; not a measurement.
{"formula": "C19H20Ru", "space_group": "P-1", "property": "Mössbauer parameters", "of": {"nucleus": "99Ru"}, "method": {"name": "r²SCAN+rVV10", "program": "dft", "known_error": "In our tests its isomer shifts missed 11 measured ones by 0.06 mm/s on average, of a range of 1.9."}, "notes": ["The parameters are for atoms at rest. Velocities are for the γ ray of 89.4 keV. The coupling is eQVzz, for the excited level's tabulated quadrupole moment Q of +231 mb (Stone, IAEA, INDC(NDS)-0833, 2021).", "The isomer shift is against Ru metal, from the density at the nucleus by a straight line that is fitted to the measured shifts of 11 sites. Four of those are complex ions, which we calculated in salts of our own choice. We haven't compared this nucleus's calculated couplings with measured ones.", "The remaining notes are on the crystal's structure and ground state.", "In a crystal of molecules, the gap in r²SCAN+rVV10 was typically 35 to 45% narrower than by G₀W₀ in our tests."], "values": {"sites": {"Ru": {"isomer_shift_mm_per_s": -0.54, "quadrupole_coupling_mm_per_s": -0.63, "Vzz_1e21_V_per_m2": -8.2, "asymmetry": 0.36, "Vzz_axis": "at 48° to its shortest bond (to C)"}}}, "structure": {"cell": {"a": 7.247, "b": 9.974, "c": 10.543, "alpha": 109.13, "beta": 93.66, "gamma": 107.75}, "sites": [["Ru", "2i", 0.2387, 0.0573, 0.2934], ["C", "2i", 0.0279, 0.1769, 0.376], ["C", "2i", 0.0343, 0.8885, 0.1166], ["C", "2i", 0.0431, 0.2577, 0.8589], ["C", "2i", 0.1231, 0.2357, 0.2826], ["C", "2i", 0.1381, 0.7141, 0.1925], ["C", "2i", 0.1409, 0.174, 0.4882], ["C", "2i", 0.2242, 0.9349, 0.0815], ["C", "2i", 0.2522, 0.6875, 0.0749], ["C", "2i", 0.2611, 0.8558, 0.3149], ["C", "2i", 0.2539, 0.565, 0.6424], ["C", "2i", 0.3324, 0.312, 0.3096], ["C", "2i", 0.3478, 0.2269, 0.5044], ["C", "2i", 0.3581, 0.8401, 0.0636], ["C", "2i", 0.3442, 0.6349, 0.559], ["C", "2i", 0.3673, 0.5532, 0.7492], ["C", "2i", 0.4307, 0.3852, 0.226], ["C", "2i", 0.4476, 0.3043, 0.4214], ["C", "2i", 0.4498, 0.9529, 0.3102], ["C", "2i", 0.4656, 0.0756, 0.8193], ["H", "2i", 0.0361, 0.2312, 0.1925], ["H", "2i", 0.0754, 0.0697, 0.9157], ["H", "2i", 0.0692, 0.1256, 0.5582], ["H", "2i", 0.0953, 0.6153, 0.2231], ["H", "2i", 0.1314, 0.8713, 0.6424], ["H", "2i", 0.1313, 0.353, 0.9521], ["H", "2i", 0.1393, 0.2469, 0.7831], ["H", "2i", 0.0943, 0.518, 0.6257], ["H", "2i", 0.1486, 0.6095, -0.0194], ["H", "2i", 0.2519, 1.0132, 0.0276], ["H", "2i", 0.233, 0.8516, 0.414], ["H", "2i", 0.2584, 0.6436, 0.4757], ["H", "2i", 0.2942, 0.4966, 0.8134], ["H", "2i", 0.3434, 0.3911, 0.1418], ["H", "2i", 0.3607, 0.6359, 0.0918], ["H", "2i", 0.4063, 0.8234, 0.9649], ["H", "2i", 0.3666, 0.141, 0.8232], ["H", "2i", 0.3785, 0.9675, 0.8257], ["H", "2i", 0.436, 0.2175, 0.5859], ["H", "2i", 0.4448, 0.9844, 0.5944]], "relaxed_in": "r²SCAN+rVV10", "starting_structure": "a measured one from the Crystallography Open Database"}, "ground_state": {"method": "r²SCAN+rVV10", "program": "dft", "energy_above_hull_meV_per_atom": 161, "magnetic_order": "none"}, "notes_on_the_results": {"notes": ["By Löwdin's projections, Ru's d orbitals hold 7.12 electrons, and dxy + dx²−y² − (dxz + dyz)/2 − dz² is +0.10, with z along the axis of Vzz. These counts move charge from anions to cations, so they compare only between sites with like neighbours, and to about 0.03 electron. A positive imbalance makes Vzz more positive, but uneven p orbitals, which aren't counted, often outweigh it.", "The remaining notes are on the crystal's structure and ground state.", "Its volume ends 5% smaller than in the measured structure from which it began. The calculation leaves out thermal and zero-point expansion."]}, "run_times": {"this_property": ["r²SCAN+rVV10 single point with electric field gradients (80 atoms, 72 k-points): 54 s on 16 vCPUs (Intel Xeon).", "r²SCAN+rVV10 single point (80 atoms, 72 k-points): 69 s on 16 vCPUs (Intel Xeon).", "Together these used 33 vCPU-minutes."]}}